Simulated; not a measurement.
{"formula": "GaTe", "space_group": "C2/m", "property": "the electronic and static permittivities, Born charges and optical vibrations at Γ", "method": {"name": "the dielectric response, starting from the crystal as relaxed in LDA", "program": "our DFT code", "in_general": "Perturbation theory gives the electronic permittivity and, except in most magnets, the Born charges. Where it can't take the ground state's functional, another stands in. Harmonic vibrations give the ions' part. Against measurements, r²SCAN's electronic permittivity was typically 5% off (HSE06's 2%), at worst 31% high or 66% low, and the top frequency 3%. Across 120 crystals, r²SCAN's static permittivity was typically 4% off below 20, and 21% above. Our DFT code gives the electrons' response and force constants. A repeat uses VASP. Our own scripts take slopes where runs give only forces or Berry phases, impose symmetry and sum rules, find the modes, and apply Gonze and Lee's formulas."}, "structure": {"cell": {"a": 16.884, "b": 4.052, "c": 10.23, "beta": 102.78}, "sites": [["Ga", "4i", 0.0633, 0, 0.0822], ["Ga", "4i", 0.2577, 0, 0.7012], ["Ga", "4i", 0.3636, 0, 0.5795], ["Te", "4i", 0.0382, 0, 0.3306], ["Te", "4i", 0.3445, 0, 0.3181], ["Te", "4i", 0.3413, 0, 0.9515]], "relaxed_in": "LDA", "starting_structure": "a measured one from the Crystallography Open Database"}, "values": {"electronic_permittivity": null, "static_permittivity": null, "refractive_index": null, "birefringence": null, "lowest_optical_vibration_at_Γ_in_cm⁻¹": null, "highest_vibration_at_Γ_without_the_longitudinal_shift_in_cm⁻¹": null, "highest_vibration_at_Γ_with_the_longitudinal_shift_in_cm⁻¹": null}, "notes_on_the_results": {"notes": ["Permittivity: no result. The response to a field would need more k-points than we allow for this cell."]}, "run_times": {"this_calculation": ["Our DFT code, LDA DFPT Γ-point phonons, permittivity and Born charges with their ground state (12 atoms, 120 k-points, 864-point k-mesh for the field's response in a reduced basis): 8.7 min on 32 vCPUs (AMD EPYC).", "Our DFT code, LDA DFPT permittivity and Born charges with their ground state (12 atoms, 480 k-points): 46 min on 16 vCPUs (AMD EPYC).", "Together these used 17 vCPU-hours."]}}